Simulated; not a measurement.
{"formula": "C20H28N8Na2NiO6", "space_group": "P-1", "property": "surface energy and band edges", "of": {"face": "(0 0 1)", "termination": "N (out of CN), with half a plane of H at 0.89 Å, C (out of CN) at 0.98 Å, half a plane of H at 1.54 Å, C at 1.77 Å, N (out of CN) at 1.99 Å, half a plane of H at 2.13 Å, H at 2.29 Å, C at 2.50 Å, N at 2.82 Å, C (out of CN) at 3.09 Å and H at 3.33 Å beneath it as cut"}, "method": {"name": "r²SCAN+rVV10 on a slab, with HSE06 for the band edges that are marked so", "program": "dft", "known_error": "Magnets with a gap are untested, and on ten faces of other crystals ionisation energies were on average 0.8 eV too low in r²SCAN and 0.4 eV off in HSE06, and up to 1.7 and 1.1 too low."}, "notes": ["The slab was started in the crystal's magnetic order, and no other was tried at the face.", "The band edges are the crystal's own, and leave out the face's states in the gap.", "Layers, chains or molecules can stay where the learned potential left them, with forces under the limit, so the outer atoms' moves are unsure.", "The moments are sizes, for each element's outermost atoms, however deep those lie. Each is within a sphere whose radius is about 0.4 of its atom's shortest bond, so a change in that bond at the face changes the value by that alone.", "The cut isn't flat, but goes round some atoms.", "The cut breaks 2.9 Na–N (2.34 Å) bonds per nm², for the two new faces together.", "The slab's atoms weren't shaken in DFT, so any distortion that orders the orbitals at the face may have been missed. In our tests with a U on six faces whose ions have a choice of orbitals, shaking lowered two surface energies, by 12 and 23%.", "The slab is bare and stoichiometric. A learned potential (PET-OMat) chose its cut and starting positions, from which r²SCAN+rVV10 relaxed it, with its middle held. A reconstruction may have been missed.", "The remaining notes are on the crystal's structure and ground state.", "Without a U, the gap in r²SCAN+rVV10 of a compound with moments on an open d shell can be several times too narrow.", "r²SCAN+rVV10 can choose the wrong magnetic order, or give one to a crystal that really has none."], "caution": "Some of these results are doubtful; see the notes after them.", "values": {"surface_energy_J_per_m2": null, "ionisation_energy_eV": 5.1, "electron_affinity_eV": 2.1, "ionisation_energy_hse06_eV": 6.06, "electron_affinity_hse06_eV": 1.74, "gap_at_face_eV": 2.88, "filled_surface_states_above_valence_top_eV": 0.11, "tensile_surface_stress_averaged_over_directions_N_per_m": 0.0, "outer_atoms_move_out_from_slab_middle_A": {"N": -2.71}, "moment_within_spheres_of_topmost_atoms_μB": {"Ni": 1.64}, "their_moment_within_spheres_in_the_crystal_μB": {"Ni": 1.65}}, "structure": {"cell": {"a": 7.53, "b": 9.222, "c": 9.886, "alpha": 66.7, "beta": 90.07, "gamma": 89.5}, "sites": [["Na", "2i", 0.0236, 0.3718, 0.913], ["Ni", "1a", 0, 0, 0], ["C", "2i", 0.1442, 0.7966, 0.3256], ["C", "2i", 0.1523, 0.6018, 0.5583], ["C", "2i", 0.1572, 0.2735, 0.2235], ["C", "2i", 0.2277, 0.0879, 0.4711], ["C", "2i", 0.2831, 0.8777, 0.8702], ["C", "2i", 0.3097, 0.3672, 0.3912], ["C", "2i", 0.3395, 0.1418, 0.8783], ["C", "2i", 0.3495, 0.7545, 0.818], ["C", "2i", 0.3804, 0.0156, 0.8369], ["C", "2i", 0.4645, 0.2789, 0.8299], ["O", "2i", 0.1381, 0.8447, 0.9421], ["O", "2i", 0.1508, 0.4043, 0.1187], ["O", "2i", 0.2047, 0.1511, 0.951], ["N", "2i", 0.0892, 0.8846, 0.2118], ["N", "2i", 0.1047, 0.4996, 0.6663], ["N", "2i", 0.2251, 0.7123, 0.4467], ["N", "2i", 0.2276, 0.2451, 0.3555], ["H", "2i", 0.1035, 0.1676, 0.2136], ["H", "2i", 0.1594, 0.0886, 0.5685], ["H", "2i", 0.1627, 0.007, 0.4319], ["H", "2i", 0.2471, 0.3714, 0.4891], ["H", "2i", 0.2596, 0.7495, 0.7328], ["H", "2i", 0.2922, 0.4802, 0.2991], ["H", "2i", 0.3462, 0.6382, 0.9088], ["H", "2i", 0.3639, 0.047, 0.5041], ["H", "2i", 0.4447, 0.3489, 0.7123], ["H", "2i", 0.4514, 0.341, 0.4138], ["H", "2i", 0.4374, 0.3541, 0.8893], ["H", "2i", 0.3976, 0.7616, 0.1536], ["H", "2i", 0.4833, 0.7782, 0.7737], ["H", "2i", 0.5033, 0.0252, 0.7771]], "relaxed_in": "r²SCAN+rVV10", "starting_structure": "a measured one from the Crystallography Open Database", "slab": {"atoms": 195, "thickness_A": 27.2, "surface_cell": {"a": 7.53, "b": 9.22, "gamma": 89.5}}}, "ground_state": {"method": "r²SCAN+rVV10", "program": "dft", "energy_above_hull_meV_per_atom": 192, "magnetic_order": "ferromagnetic", "kind_of_order_is_decided_in_this_method": false}, "notes_on_the_results": {"notes": ["Relaxed in a learned potential, the crystal would itself distort in this face's cell. That may have lowered the surface energy by up to 0.04 J/m², so it isn't given as a value. The slab's free planes may have distorted too, so its other values are less sure.", "Relaxing moves N atoms by up to 3.6 Å, so the values are of a face that has rearranged, and may no longer end as it was cut.", "The remaining notes are on the crystal's structure and ground state.", "Its volume ends 7% smaller than in the measured structure from which it began. The calculation leaves out thermal and zero-point expansion.", "The magnetic order is undecided, since the lowest states are too close to rank with confidence. The spins lie 7.5 Å or more apart and hardly couple, so they would be paramagnetic at all but the lowest temperatures."]}, "run_times": {"this_property": ["The learned potential PET-OMat, first guess at the structure, which DFT may not use (65 atoms): 57 s on 4 vCPUs (AMD EPYC).", "The learned potential PET-OMat, screening and relaxations of candidate slabs, 7 runs: from 8 s (at most 96 atoms) to 23 min (at most 200 atoms, 14 faces) on 16 vCPUs, summing to 48 min.", "r²SCAN+rVV10 relaxation in a fixed cell, 8 runs (spin-polarised, cell with vacuum): from 2.7 min (195 atoms, 3 k-points, 13 steps) to 12 min (325 atoms, 3 k-points, 11 steps) on 16 vCPUs (Intel Xeon), summing to 55 min.", "r²SCAN+rVV10 single point, 15 runs (spin-polarised): from 41 s (65 atoms, 30 k-points) to 5.8 min (325 atoms, 6 k-points, cell with vacuum) on 16 vCPUs, summing to 35 min.", "r²SCAN+rVV10 single point with band energies, 5 runs (spin-polarised): from 23 s (65 atoms, 18 k-points, bands at 1 k-point) to 15 min (325 atoms, 6 k-points, bands at 17 k-points, cell with vacuum) on 16 vCPUs (Intel Xeon), summing to 43 min.", "HSE06 single point with band energies (65 atoms, 18 k-points, bands at 2 k-points, spin-polarised): 50 s on 32 vCPUs (AMD EPYC).", "HSE06 single point, 4 runs (spin-polarised, cell with vacuum): from 3.1 min (130 atoms, 4 k-points) to 13 min (195 atoms, 2 k-points) on 16 vCPUs, summing to 31 min.", "Together these used 57 vCPU-hours.", "These runs were for 4 cuts of its faces together."]}}